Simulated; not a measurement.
{"fragment": "AlH3(N(CH3)3)", "formula": "AlC3H12N", "covered_by": "CH3*, 10 in the cell, or 7.1 a nm²", "face": "Al₃Ti(110)", "about": "Part of a network of reactions for the thermal atomic layer deposition of Al3Ti on itself. The slab was cut from the crystal at rev-vdW-DF2's lattice (a = 3.833, c = 8.610 Å), and is 8.1 Å thick, with its lowest 57% of atoms held and Al outermost. In rev-vdW-DF2 it had the lowest surface energy of 23 endings of 9 low-index faces that aren't polar, each in its smallest cell, at chemical potentials midway between those of the film's equilibria with its two neighbouring solids. In rev-vdW-DF2's tests of this slab with Cl, CO and an adatom, a finer k-mesh than the energies' moved an energy of adsorption by up to 0.03 eV (1.9%), a wider cell (where the site was the same) by 0.007 eV (0.5%), and more held layers by 0.07 eV (4.5%), where the percentages are of those energies' mean size.", "method": "Plane-wave PAW DFT in our DFT code. rev-vdW-DF2 made the structures and vibrations, from starts that learned potentials proposed, and r²SCAN+rVV10, optB88-vdW and RPBE are single points on those structures. optB88-vdW is close kin to rev-vdW-DF2, so their agreement shows little. RPBE has no dispersion, so it binds large fragments too weakly, to the slab and to each other. A star marks what is adsorbed. Energies are electronic, with no zero-point energy unless they say so. PET-MAD ran with D3 dispersion. The slab is Al66Ti18, with its lowest 48 atoms held, in a cell of 1.40 nm² by 30 Å, with a dipole correction. Its k-mesh is 2×2 shifted for structures and 3×3 shifted for energies, which are extrapolated from a Gaussian smearing of 0.2 eV. Each energy had a search for lower electronic states. rev-vdW-DF2's also tested for a magnet, and the other methods have spin only where it found one. In a bond or a structure the slab's atoms are marked (s) and the layer's (l), and z is from the slab's highest atom under the layer alone. Atoms count as bonded within 1.22 times the sum of their covalent radii plus 0.1 Å, and hollows of different stacking aren't told apart. Wavenumbers are with the slab held still, so by the reduced mass the stretch of a bond to one of its atoms is too low, by up to about half where that atom is much the lighter. The layer is held still too, so the stretch of a heavy atom's bond to one of its light atoms can be several times too low. The layer's copies are spectators, and whatever the equation names is added to them. Every structure has that same count, which stay whole on the slab but are arranged anew, and its energy is taken against the layer alone, as its own search arranged it, which needn't be the lowest way. What is added can squeeze the spectators into the rest of a small cell, which can cost more than on a wide face at this coverage. Only a metal atom that is added, bare or in a complex, may bond to spectators, and not if one of its ligands is their like. Any other bond to one counts as another species, and so as another step. Whether such a layer would form, or last at a process's temperature, isn't tested here.", "the_layer_alone_in_rev-vdW-DF2": {"copies_by_their_bonds": {"C to 1 Al": 10}}, "known_errors": ["Against 9 binding energies of H, O and small molecules on Ru, Rh and Ir, derived from measurements, the mean absolute error was 0.33 eV (29% of the mean size) in rev-vdW-DF2, 0.49 (43%) in r²SCAN+rVV10, 0.33 (29%) in optB88-vdW and 0.29 (25%) in RPBE. In rev-vdW-DF2, all of them were too strong. RPBE's error is mostly that of NH₃ and two alkanes, which it binds too weakly or not at all. In rev-vdW-DF2, 7 differences between them of over 0.2 eV (0.61 on average) were 25% off, and 100% had the right sign. So rev-vdW-DF2 missed our pass mark (0.2 eV and 25%, with differences under 50% off and 85% right in sign). Trends between faces are barely tested. No measured case had a halogen, a precursor or a large ligand, or was on Mo or a compound.", "In all 26 whole reactions that were checked against tabulated enthalpies (of metal halides, carbonyls and RuO₄), all four methods put the way from the gaseous precursor to the film too far uphill, by a mean 1.6 to 1.9 eV a molecule (47% to 57% of the mean size). Their spread doesn't show this error, and how it's shared among the steps is unknown.", "That check is of clean faces. Among spectators only two values were checked, water's binding among O on Ru and CO's barrier to burning among O on Rh (with 0.44 of a layer, against the measured 0.5), and the mean absolute error was 0.18 eV (20% of the mean size) in rev-vdW-DF2, 0.33 (37%) in r²SCAN+rVV10, 0.18 (21%) in optB88-vdW and 0.27 (30%) in RPBE. These are too few for a pass.", "A lower arrangement may exist. A fragment that is no step's reactant has seldom had such a start.", "Of 161 random states and tops on covered faces, a search twice as long from another seed found one lower by over 0.1 eV for 29 (18%), by 1.12 eV at most, and only a higher one for 25. It found one for 1 of the 2 that had none.", "In 14 random cases with no spin in the narrower cells, VASP's r²SCAN+rVV10 gave the saddles' heights over their two ends within 0.008 eV of this program's on average (1.0% of their mean size), and 0.04 eV at worst."], "search": "The learned potential PET-MAD relaxed 56 starts, and then 32 changes to the lowest. The starts brought the free molecule down onto the layer or into a hole in it, or took its poses from the clean face, so a lower form may lie behind a barrier. One more lay on top of the layer, with its bonds held until DFT took over. Some were set aside, as one of the slab's atoms left its site (7 starts); it broke up (1 start). Another learned potential relaxed the lowest again. DFT relaxed 7 of the proposed structures.", "reaction": "AlH3(N(CH3)3)(g) → AlH3(N(CH3)3)*", "its_energy_eV": {"covered": {"rev-vdW-DF2": -0.88, "r²SCAN+rVV10": -1.14, "optB88-vdW": -0.9, "RPBE": 0.87, "range": "2.01 eV, 212% of their mean size (0.26 eV without RPBE)", "signs": "differ, but only by RPBE's"}, "clean": {"rev-vdW-DF2": -1.46, "r²SCAN+rVV10": -1.67, "optB88-vdW": -1.39, "RPBE": -0.62}}, "rise_from_the_clean_face_eV": {"rev-vdW-DF2": 0.58, "r²SCAN+rVV10": 0.53, "optB88-vdW": 0.49, "RPBE": 1.5, "range": "1.01 eV, 130% of their mean size (0.09 eV without RPBE)", "signs": "agree"}, "entrance": "PET-MAD pressed the molecule through the layer onto the slab and lifted it off in several ways, and DFT relaxed only the highest point of the lowest one or two, with the height of its centre held and springs that keep its bonds from stretching far, which can raise it. A point whose layer then moved by over 0.8 Å is passed over, so the easiest way in may be lower. It lay 3.4 Å from the slab, and at -0.15 eV against the free molecule in rev-vdW-DF2. So no clear barrier over the gas was seen, but the potential may hide one further in. The layer moved by up to 0.6 Å in that relaxation, so a point further in may lie higher.", "in_rev-vdW-DF2": {"bonded": "Al to 3 Al and 1 Ti; H to 1 Ti; H to 1 Al", "bonded_on_the_clean_face": "Al to 4 Al and 1 Ti; H to 1 Al (×3)", "bonds_to_the_slab_Å": {"Al1–Al(s)": [2.68, 2.9, 2.97], "Al1–Ti(s)": [2.87], "H15–Ti(s)": [1.89], "H17–Al(s)": [1.72]}, "own_bonds_Å": {"Al1–N6": 2.13, "C2–N6": 1.49, "N6–C7": 1.48, "N6–C11": 1.49, "Al1–H15": 1.91, "Al1–H16": 1.61, "Al1–H17": 1.75}, "bader_charge_e": "not given, as its basins were doubtful", "work_function_eV": {"the_layer_alone": 4.74, "with_it": 3.91}, "wavenumbers_cm-1": "84 94 103 134 144 158 212 236 252 277 301 304 416 431 488 496 541 693 712 759 806 968 986 1029 1080 1084 1209 1220 1227 1231 1283 1386 1388 1395 1425 1428 1433 1437 1453 1455 1466 1782 2929 2932 2936 3023 3039 3052 3062 3082 3103", "to_the_nearest_spectators_Å": ["H9–H(l) 1.95", "H10–H(l) 1.96", "H10–H(l) 2.02"], "structure_Å": "Al1 0.00 0.00 1.24; C2 -0.14 -1.40 3.82; H3 -0.61 -2.25 3.31; H4 0.95 -1.46 3.68; H5 -0.38 -1.46 4.90; N6 -0.64 -0.12 3.27; C7 -2.10 -0.03 3.51; H8 -2.32 -0.20 4.57; H9 -2.45 0.97 3.22; H10 -2.62 -0.78 2.91; C11 0.04 0.98 4.01; H12 -0.16 0.87 5.09; H13 -0.33 1.95 3.67; H14 1.12 0.92 3.82; H15 -1.68 0.35 0.41; H16 1.49 -0.42 1.69; H17 0.13 1.74 1.34; Ti(s) -1.23 -0.15 -1.35; Al(s) 1.50 -0.08 -1.32; Al(s) 0.17 2.17 -0.32; Al(s) 0.12 -2.35 -0.45; H(l) -3.26 2.58 2.46; H(l) -2.65 -2.71 2.61; H(l) -4.37 -1.54 2.24"}, "doubts": ["Some of these results are doubtful; see the notes after them."], "notes_on_the_results": {"doubts": ["In rev-vdW-DF2 1 of 7 starts of AlH3(N(CH3)3)* didn't stay as they were. The lowest of those moved an atom of the surface by 2.1 Å, 0.43 eV below the given state, which may be short-lived.", "The layer itself may not last. In rev-vdW-DF2 a structure of it in which one of the slab's atoms left its site lay 0.38 eV lower, and was set aside."]}, "run_times": ["a search for a fragment's layers with the learned potential PET-MAD (172 atoms): 10,396 s on 16 vCPUs (AMD EPYC).", "anneals by molecular dynamics, and relaxations with a learned potential, and not DFT (124 atoms): 43 s on one shared H100.", "relaxations with a learned potential, and not DFT, 2 runs (124 to 141 atoms): 2 to 4 s each on one shared H100.", "rev-vdW-DF2 relaxation of a slab in our DFT code, 12 runs (124 to 141 atoms): 117 to 690 s each on 16 vCPUs (AMD EPYC, Intel Xeon).", "rev-vdW-DF2 single point on a slab in our DFT code, with a search for lower electronic states, 7 runs (124 to 141 atoms): 26 to 340 s each on 16 vCPUs (AMD EPYC, Intel Xeon).", "a search for a fragment's poses with the learned potential PET-MAD (101 atoms): 839 s on 16 vCPUs (AMD EPYC).", "a search for a fragment's poses among spectators with the learned potential PET-MAD (141 atoms): 2,048 s on 16 vCPUs (AMD EPYC).", "r²SCAN+rVV10 single point on a slab in our DFT code, with a search for lower electronic states, 4 runs (124 to 141 atoms): 123 to 625 s each on 16 vCPUs (AMD EPYC, Intel Xeon).", "optB88-vdW single point on a slab in our DFT code, with a search for lower electronic states, 4 runs (124 to 141 atoms): 45 to 129 s each on 16 vCPUs (AMD EPYC, Intel Xeon).", "RPBE single point on a slab in our DFT code, with a search for lower electronic states, 4 runs (124 to 141 atoms): 34 to 42 s each on 16 vCPUs (AMD EPYC).", "rev-vdW-DF2 force constants of an adsorbate by finite differences in our DFT code, 3 runs (141 atoms): 771 to 1,387 s each on 16 vCPUs (AMD EPYC, Intel Xeon).", "rev-vdW-DF2 relaxation with a molecule's height held in our DFT code, with the learned potential PET-MAD choosing the steps, 2 runs (141 atoms): 104 to 894 s each on 16 vCPUs (AMD EPYC, Intel Xeon)."]}